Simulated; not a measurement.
{"formula": "Y12Fe6Sb", "space_group": "Im-3", "property": "magnetocrystalline anisotropy and orbital moments", "method": {"name": "r²SCAN with spin–orbit coupling, by second variation with a local stand-in for r²SCAN's exchange–correlation kernel in the spins' response", "program": "dft", "known_error": "We haven't tested its orbital moments against measurements."}, "notes": ["Orbital moments are means over a site's atoms, within atomic spheres, in second variation, and positive where parallel to the atom's spin.", "The finest k-mesh has 125 points, with 254 empty bands and a smearing of 0.1 eV.", "The remaining notes are on the crystal's structure and ground state.", "r²SCAN puts the magnetic metals Cr, Fe and Co too low in energy beside many of their compounds, so one that has been made can seem unstable, most of all where that element is among its competing phases.", "r²SCAN can give a metal moments that are too large, or that the real one lacks, and can choose the wrong order."], "structure": {"cell": {"a": 9.836}, "sites": [["Y", "24g", 0, 0.1954, 0.2982], ["Fe", "12e", 0.1103, 0, 0.5], ["Sb", "2a", 0, 0, 0]], "relaxed_in": "r²SCAN", "starting_structure": "a calculated one from the Alexandria database"}, "values": {"anisotropy_constant_MJ_per_m3": null, "spin_magnetisation_T": 0.22, "orbital_moments_μB": {"spins along a": {"Y": -0.003, "Fe": 0.04}}}, "ground_state": {"method": "r²SCAN", "program": "dft", "energy_above_hull_meV_per_atom": 107, "magnetic_order": "ferromagnetic"}, "notes_on_the_results": {"notes": ["Spin–orbit coupling is added to the collinear state by second variation. In r²SCAN the spin moments within atomic spheres are Y −0.14, Fe 2.22 μB.", "The crystal and its order are cubic, so to second order in the coupling no direction is favoured. The fourth-order constant that is left isn't calculated. In a metal it is usually some hundredths of a MJ/m³, but can be much more where an atom has a large orbital moment."]}, "run_times": {"this_property": ["r²SCAN single point with force-theorem magnetic anisotropy (19 atoms, 5×5×5 k-mesh, spin-polarised): 2.0 min on 16 vCPUs (Intel Xeon)."]}}